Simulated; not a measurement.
{"series": "Core levels after a step on hydroxylated anatase TiO₂(001), with 4.7 terminal OH per nm²: TiCl₄ loses one Cl after another, the first as it arrives from the gas", "what_changes": "the number of ligands already lost", "about": "These values are gathered from the members' own records, and the series may have further members that aren't given here. A pair of members is compared in the methods that have both. The methods disagree on it if two put it in opposite orders, each by more than any stated margin, and it's otherwise too close to tell if one is within that margin. Signs are counted likewise. A percentage is null where the mean size is within the margin. Agreement between methods doesn't show that they're right.", "quantities": [{"quantity": "Ti 2p3/2 binding energy from the clean face's vacuum level, in eV", "methods_and_checks": ["Plane-wave PAW DFT in VASP 6.6.1, as the difference of total energies with and without a core hole, corrected on a surface for the hole's periodic images. Each functional takes the same structure, which r²SCAN+rVV10 in our DFT code relaxed, mostly from a learned potential's proposal. Each element's binding energies are tied to one measured line, so the functionals' agreement on their size shows little, and it's their changes between members that test them. The runs have a frozen core, and on our test molecules r²SCAN's 2p shifts of Al, Si, P and S were on average 6 to 7% larger than all-electron PySCF's, by up to 0.6 eV, and some metals' were off by as large a share or more. A small shift whose initial- and final-state parts nearly cancel can be off by a larger one. A member with unlike atoms of an element gives the sort that its note names. Unless the quantity names an element, that atom can be of another element from one member to the next, as the one that binds comes first. Outside metals each face has its own zero, its vacuum level, so a change of binding energy between faces includes that of their potentials, and spectra wouldn't show it as it stands. Members can differ in their site and coverage, and their own records have the known errors."], "members": [{"member": "0", "note": "2p3/2 of Ti in Cl3Ti, bonded to 3 Cl, and to 2 O of the surface; its own record has a doubt; its sort is unchecked against measurements", "r²SCAN": 463.07, "HSE06": 463.19, "PBEsol": 462.65}, {"member": "1", "note": "2p3/2 of Ti in Cl2Ti, bonded to 2 Cl, and to 2 O of the surface; its sort is unchecked against measurements", "r²SCAN": 463.13, "HSE06": 463.27, "PBEsol": 462.72}], "agreement": {"margin": 0.1, "all methods": {"on_each_member's_sign": {"agree": 2, "disagree": 0}, "on_each_pair's_order": {"agree": 0, "disagree": 0, "too_close_to_tell": 1}}, "HSE06 against r²SCAN": {"on_each_member's_sign": {"agree": 2, "disagree": 0}, "on_each_pair's_order": {"agree": 0, "disagree": 0, "too_close_to_tell": 1}, "mean_difference": 0.13, "mean_absolute_difference_as_percent_of_the_mean_size": 0.0, "mean_absolute_difference_in_changes_between_members_as_percent_of_their_mean_size": null}, "PBEsol against r²SCAN": {"on_each_member's_sign": {"agree": 2, "disagree": 0}, "on_each_pair's_order": {"agree": 0, "disagree": 0, "too_close_to_tell": 1}, "mean_difference": -0.415, "mean_absolute_difference_as_percent_of_the_mean_size": 0.1, "mean_absolute_difference_in_changes_between_members_as_percent_of_their_mean_size": null}}}, {"quantity": "Cl 2p3/2 binding energy from the clean face's vacuum level, in eV", "methods_and_checks": ["Plane-wave PAW DFT in VASP 6.6.1, as the difference of total energies with and without a core hole, corrected on a surface for the hole's periodic images. Each functional takes the same structure, which r²SCAN+rVV10 in our DFT code relaxed, mostly from a learned potential's proposal. Each element's binding energies are tied to one measured line, so the functionals' agreement on their size shows little, and it's their changes between members that test them. The runs have a frozen core, and on our test molecules r²SCAN's 2p shifts of Al, Si, P and S were on average 6 to 7% larger than all-electron PySCF's, by up to 0.6 eV, and some metals' were off by as large a share or more. A small shift whose initial- and final-state parts nearly cancel can be off by a larger one. A member with unlike atoms of an element gives the sort that its note names. Unless the quantity names an element, that atom can be of another element from one member to the next, as the one that binds comes first. Outside metals each face has its own zero, its vacuum level, so a change of binding energy between faces includes that of their potentials, and spectra wouldn't show it as it stands. Members can differ in their site and coverage, and their own records have the known errors."], "members": [{"member": "0", "note": "2p3/2 of Cl in Cl3Ti, bonded to Ti, and to Ti of the surface; its own record has a doubt; its sort is unchecked against measurements", "r²SCAN": 203.98, "HSE06": 204.1, "PBEsol": 203.95}, {"member": "1", "note": "2p3/2 of Cl in Cl2Ti, bonded to Ti; its sort is unchecked against measurements", "r²SCAN": 204.43, "HSE06": 204.5, "PBEsol": 204.42}], "agreement": {"margin": 0.1, "all methods": {"on_each_member's_sign": {"agree": 2, "disagree": 0}, "on_each_pair's_order": {"agree": 1, "disagree": 0}}, "HSE06 against r²SCAN": {"on_each_member's_sign": {"agree": 2, "disagree": 0}, "on_each_pair's_order": {"agree": 1, "disagree": 0}, "mean_difference": 0.095, "mean_absolute_difference_as_percent_of_the_mean_size": 0.0, "mean_absolute_difference_in_changes_between_members_as_percent_of_their_mean_size": 11.1}, "PBEsol against r²SCAN": {"on_each_member's_sign": {"agree": 2, "disagree": 0}, "on_each_pair's_order": {"agree": 1, "disagree": 0}, "mean_difference": -0.02, "mean_absolute_difference_as_percent_of_the_mean_size": 0.0, "mean_absolute_difference_in_changes_between_members_as_percent_of_their_mean_size": 4.4}}}, {"quantity": "shift from the substrate's own line, of a surface atom that the species has changed, in eV", "methods_and_checks": ["Plane-wave PAW DFT in VASP 6.6.1, as the difference of total energies with and without a core hole, corrected on a surface for the hole's periodic images. Each functional takes the same structure, which r²SCAN+rVV10 in our DFT code relaxed, mostly from a learned potential's proposal. Each element's binding energies are tied to one measured line, so the functionals' agreement on their size shows little, and it's their changes between members that test them. The runs have a frozen core, and on our test molecules r²SCAN's 2p shifts of Al, Si, P and S were on average 6 to 7% larger than all-electron PySCF's, by up to 0.6 eV, and some metals' were off by as large a share or more. A small shift whose initial- and final-state parts nearly cancel can be off by a larger one. A member with unlike atoms of an element gives the sort that its note names. Unless the quantity names an element, that atom can be of another element from one member to the next, as the one that binds comes first. Outside metals each face has its own zero, its vacuum level, so a change of binding energy between faces includes that of their potentials, and spectra wouldn't show it as it stands. Members can differ in their site and coverage, and their own records have the known errors."], "members": [{"member": "0", "note": "2p3/2 of surface Ti bonded to 5 O, and to Cl of the species; its own record has a doubt; its sort is unchecked against measurements. Its energy was slow to settle, probably as electrons drifted into a level that the hole pulls down, so every functional's value may include some or all of that transfer.", "HSE06": 0.0, "PBEsol": 0.02}, {"member": "1", "note": "1s of surface O bonded to Ti, and to Ti of the species; its sort is unchecked against measurements", "r²SCAN": 0.41, "HSE06": 0.35, "PBEsol": 0.41}]}]}